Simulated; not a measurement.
{"formula": "InAl2As3", "space_group": "Cc", "property": "point defect", "of": {"defect": "In on Al's site", "site": ["Al", "4a", 0.0007, 0.2534, 0.5007]}, "method": {"name": "r²SCAN+rVV10 supercell at one k-point, searched from several starting structures in PBEsol, corrected for its size, and set against HSE06's band edges", "program": "VASP 6.6.1, with our DFT code for the band edges and the permittivity, and pydefect 0.10.1 for the correction", "known_error": "This sort of defect wasn't checked systematically, but donors' levels deeper than 0.1 eV were 0.4 eV from measured ones on average, and anion vacancies' 0.6 eV; formation energies were 0.5 eV off for Schottky and Frenkel pairs, nearly all in halides, and a like calculation of neutral oxygen vacancies was 0.8 eV off."}, "notes": ["Charges from +2 to −2 were calculated, in a supercell of 48 atoms whose images lie 10.8 Å apart. There, at one mean-value k-point, away from Γ, VASP relaxed 13 defect structures with PBEsol, and then, with r²SCAN+rVV10, the best at each charge that the defect held. A relaxation stops, often at its first step in the second functional, once it is predicted to gain under 4 meV more in the first or 8 meV in the second, and that gain is counted. One that runs out of steps may have up to 50 meV left. The size correction (after Kumagai and Oba) uses a static permittivity of 11.4 to 11.6 by axis. Of two sites it is on the one that is lowest at a charge of 0, by 0.02 eV in PBEsol. Its other charges were started only there, and on another site its levels may differ.", "An electron that might trap itself beside it wasn't sought. Only the nearest neighbours are listed, so longer bonds may be left out.", "The remaining notes are on the crystal's structure and ground state.", "The gap in r²SCAN+rVV10 is typically 20 to 30% too narrow, by our tests."], "structure": {"cell": {"a": 7.094, "b": 12.304, "c": 7.09, "beta": 109.35}, "sites": [["In", "4a", 0, 0.0862, 0], ["Al", "4a", 0.0007, 0.2534, 0.5007], ["Al", "4a", 0.0006, 0.4172, 1], ["As", "4a", 0.1075, 0.4178, 0.3675], ["As", "4a", 0.1329, 0.2605, 0.8693], ["As", "4a", 0.1367, 0.0926, 0.3901]], "relaxed_in": "r²SCAN+rVV10", "starting_structure": "a calculated one from the Alexandria database"}, "values": {"host_band_gap_eV": 2.04, "stable_charges": [0], "transition_levels": [], "formation_energy_with_fermi_level_at_valence_band_top_eV": {"0": 0.06}, "formation_energy_with_fermi_level_in_mid_gap_eV": 0.06, "growth_for_these_energies": {"favours_the_defect": "most", "chemical_potentials_from_elements_at_0_K_eV": {"In": 0.0, "Al": -0.49}, "in_equilibrium_with": ["solid InAlAs₂ from Alexandria"]}}, "ground_state": {"method": "r²SCAN+rVV10", "program": "our DFT code", "energy_above_hull_meV_per_atom": 3, "magnetic_order": "none"}, "notes_on_the_results": {"notes": ["Aligned by the mean electrostatic potential, HSE06's valence-band top lies 0.20 eV below r²SCAN+rVV10's, and its conduction-band bottom 0.10 eV above r²SCAN+rVV10's, whose gap is 1.74 eV with the supercell's settings. Unless it is said below, a deep level stays put while those edges move, so its depth changes by that edge's shift.", "The defect is neutral at every Fermi level, with no level in the gap.", "At a charge of 0, it has 4 As at 2.59 to 2.62 Å, where Al had 4 As at 2.44 to 2.47 Å.", "These energies put the crystal 3 meV per atom above its competing phases of other formulas, which is within the functional's error, so it is taken as level with them, which narrows the chemical potentials' range or fixes them."]}, "run_times": {"this_property": ["Our DFT code, r²SCAN single point, 2 runs (12 atoms): 22 s (36 k-points) and 24 s (135 k-points) on 4 vCPUs.", "Our DFT code, r²SCAN single point with band energies, 3 runs (12 atoms): from 26 s (4×4×4 k-mesh, bands at 4 k-points) to 30 s (36 k-points, bands at 64 k-points) on 4 vCPUs (Intel Xeon), summing to 83 s.", "Our DFT code, HSE06 single point with band energies (12 atoms, 36 k-points, bands at 2 k-points): 85 s on 16 vCPUs (AMD EPYC).", "Our DFT code, r²SCAN DFPT Γ-point phonons, permittivity and Born charges with their ground state (12 atoms, 60 k-points, 6×6×6 k-mesh for the density and further k-points of its own for the field's response): 10 min on 4 vCPUs (Intel Xeon 6975P-C).", "pydefect, finite-size charge corrections, 11 runs: 2 to 3 s each on 4 vCPUs, summing to 24 s.", "Its runs, timed or not, include those on the perfect crystal, and any on an element, but not those behind its hull of competing phases."]}}